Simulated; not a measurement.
{"formula": "La2SiO4(CN2)", "space_group": "P-1", "property": "spin–orbit splittings at the band edges", "method": {"name": "r²SCAN with spin–orbit coupling", "program": "dft", "known_error": "In our tests on 11 semiconductors with no atom heavier than tellurium, r²SCAN's split-off energies were typically 5% under the measured ones (in Carrier and Wei, arXiv:cond-mat/0403409), while its gaps are usually too narrow, and its spin splittings have had only one test against measurement (Sakano et al., arXiv:1205.3005)."}, "notes": ["The bands, and so the gap, were made self-consistent with spin–orbit coupling, with no atom moved.", "The crystal has an inversion, which with time reversal keeps every level twofold, so no band's spins are split.", "Coordinates of k are in the reciprocal axes of the conventional cell.", "The remaining notes are on the crystal's structure and ground state.", "The gap in r²SCAN is typically 20 to 30% too narrow, by our tests."], "structure": {"cell": {"a": 6.55, "b": 6.817, "c": 6.833, "alpha": 86.99, "beta": 73.47, "gamma": 74.4}, "sites": [["La", "2i", 0.0471, 0.1785, 0.2148], ["La", "2i", 0.4376, 0.2658, 0.6721], ["Si", "2i", 0.4545, 0.7999, 0.8133], ["C", "2i", 0.0618, 0.6799, 0.3047], ["O", "2i", 0.2251, 0.9816, 0.8882], ["O", "2i", 0.3687, 0.1101, 0.3669], ["O", "2i", 0.3856, 0.6348, 0.697], ["O", "2i", 0.4158, 0.2734, 0.0182], ["N", "2i", 0.0228, 0.4325, 0.7601], ["N", "2i", 0.1382, 0.7988, 0.373]], "relaxed_in": "r²SCAN", "starting_structure": "a calculated one from the Open Quantum Materials Database"}, "values": {"r²SCAN_gap_without_the_coupling_eV": 4.12, "r²SCAN_gap_with_the_coupling_eV": 4.11, "valence_top_at": "zone-boundary point k = (0.5, 0.5, 0.5)", "conduction_bottom_at": "near k = (0.38, 0.42, 0.54)", "valence_spin_splitting_meV": 0, "valence_spin_splitting_coefficient_α_eV_Å": 0, "conduction_spin_splitting_meV": 0, "conduction_spin_splitting_coefficient_α_eV_Å": 0}, "ground_state": {"method": "r²SCAN", "program": "dft", "energy_above_hull_meV_per_atom": 0, "magnetic_order": "none"}, "notes_on_the_results": {"notes": ["Without the coupling, neither edge is a threefold level that lies clear of the other bands, so no split-off energy is given."]}, "run_times": {"this_property": ["r²SCAN+SOC single point with band energies (20 atoms, 36 k-points, with a search for the band edges over many further k-points): 17 s on 16 vCPUs (AMD EPYC)."]}}